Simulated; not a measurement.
{"kind": "a ferroelectric domain wall's energy and its barrier to moving", "material": "ZrO₂", "phase": "the polar orthorhombic phase (Pca2₁), with its long axis a, its polar and spacer layers of oxygen stacked along b, and its polar axis c. Its non-polar parent is taken as the cubic fluorite", "condition": "a bulk crystal strained across its polar axis, by 0% along a and −1.5% along b, with c relaxed, as in a film", "wall": "180° wall on (010), with the tetragonal pattern reversed and the polar layers in register, which is locally Pbca", "domains": "B is A under the operation (a,b,−c) about a cation's site of the cubic fluorite. The tetragonal pattern is the oxygen columns' alternating shift along a.", "route": "As the wall moves, the threefold oxygens pass through the cations' plane, into the next tetrahedron along c. A layer that is half switched shears towards the monoclinic phase, and isn't counted as a form of this wall.", "method": "Plane-wave PAW DFT at 0 K, with no applied field and no zero-point energy, in our DFT code, whose builds are named with the runs below. The main method is r²SCAN+rVV10, on whose forces the structures were relaxed. The periodic cell has 132 sites and two walls, and is 55 Å long. Its first two vectors are the single domain's, and its third was free, under that domain's own stress, so that the energies are enthalpies. The two domains were joined at a plane and relaxed, from 1 start. The learned potential PET-MAD then relaxed 15 shaken or shifted copies of one wall, and found no other low form that passed our tests, which bar a sheared one. The step is a climbing elastic band of 9 images, on which one wall moves by 4.98 Å to its next like place, everywhere at once. PET-MAD relaxed 4 starting paths, and DFT 1 of them, with steps that the potential proposed. The barrier counts from the wall's own form, and a band can pass a monoclinic layer that lies lower than its images show. For those starts and steps, a rough term for long-range electric fields was added to the potential. All that was done again in r²SCAN and PBEsol, each from its own relaxed crystal. The values in LDA and HSE06 are single points on the main method's structures, stretched to each one's own lattice, which tend to agree better than separate relaxations would. Our DFT code's energies are on a 4×4×1 k-mesh through Γ, where the relaxations had it shifted, at a cutoff of 540 eV (510 in HSE06). Its search for lower electronic states was on for each of those points, which were closed shells, without spin. A real wall moves far more easily, by small nuclei and with the help of heat.", "numerical_checks": "In a few early wurtzites and PbTiO₃, VASP's wall energies and barriers on the same structures lay within 3% of these. In 19 walls a search three times as wide changed no energy by over 0.1%, and lowered no barrier by over 3.4 mJ/m² (7%). In short cells of 17 wurtzites and PbTiO₃ the RPA's wall energies lay 3 to 14% over r²SCAN's, and its barriers within 9%. In AgI, CuI and CuBr its energies were 25 to 290% higher, and its barriers up to 41%. In nine fluorites its energies lay within 3%, but for the Pbca wall's, which were about 10 mJ/m² (35 to 71%) lower, and its barriers were up to 54% higher. In longer cells GaN's values moved by under 1%, and the energy and barrier of PbTiO₃'s 90° wall by 1.5 and 11%.", "series": ["The 180° wall on (010), with the tetragonal pattern reversed and the polar layers in register, which is locally Pbca, moving so that the threefold oxygens pass through the cations' plane, into the next tetrahedron along c, in bulk ZrO₂ that is strained across its polar axis, changing the strain along b"], "lab_check": "No measured wall energy, barrier or binding energy was found for HfO₂ or ZrO₂, so these values are unchecked. Of the first twelve 180° walls calculated in Hf₀.₅Zr₀.₅O₂, the main method's lowest is the one that is locally Pbca, which is the one that has been imaged (PMC8814215). That is a weak test, since earlier calculations agree. A preprint's line scans find more La at two of HfO₂'s walls than in the domains (arXiv:2603.15041), and our mark, set beforehand, was that La paired with a vacancy binds by over 0.05 eV at more than half of the walls. It does so at four of the six that were calculated, one of them by only 0.07 eV, and the other two give no binding, since the vacancy hops. That too is weak, as it tests only a sign, and our rule for telling a hop was settled after those runs.", "doubts": ["Some of these results are doubtful; see the notes after them."], "wall_energy_mJ_per_m2": {"r²SCAN+rVV10": -40.9, "r²SCAN": -29.4, "PBEsol": -33.8, "LDA": -41.9, "HSE06": -21.8}, "barrier_to_one_step_mJ_per_m2": {"r²SCAN+rVV10": 162.3, "r²SCAN": 166.9, "PBEsol": 161.7, "LDA": 179.9, "HSE06": 196.5}, "agreement": "The methods agree on the sign of the wall's energy, and span 48% of the largest value. The methods agree on the sign of the barrier, and span 18% of the largest value.", "frame": "The wall lies in the xy plane, with the domain A above it and B below, and a step moves it upwards, so that B grows. From the non-polar parent, A's cations are shifted against its anions towards +x, and B's towards −x, and at a 90° wall both towards +z as well. A row is a line of atoms along x.", "in_r²SCAN+rVV10": {"single_domain": {"lattice_Å": {"a": 5.271, "b": 4.984, "c": 5.109}, "tensile_stress_GPa": {"a": -1.7, "b": -5.1, "c": 0.0}, "change_of_polarisation_as_the_wall_passes_by_Berry_phases_µC_per_cm2": 130.5}, "expansion_across_the_wall_pm": -4, "offset_of_A's_cation_lattice_from_B's_along_x_and_y_pm": [-8, 0], "rows_across_the_wall": {"columns": "element, height above the wall (Å), shift along x (Å) from the middle of its four cations in the cubic parent", "rows": ["O -7.5 0.600", "O -7.5 0.602", "O -5.0 0.000", "O -5.0 -0.001", "O -2.5 0.630", "O -2.5 0.642", "O 0.0 0.015", "O 0.0 -0.015", "O 2.5 -0.643", "O 2.5 -0.630", "O 5.0 0.001", "O 5.0 0.000", "O 7.5 -0.602", "O 7.5 -0.600"]}, "bonds_and_charges": {"about": "An ion's neighbours are the counter-ions within 1.27 times the mean of its three shortest bonds.", "in_a_domain": {"O": {"least_and_most_Bader_charge": [-1.35, -1.34]}, "Zr": {"ions_by_number_of_neighbours": {"7": 4}, "shortest_mean_longest_bond_Å": [2.024, 2.154, 2.238], "least_and_most_Bader_charge": [2.69, 2.69]}}, "within_2.9_Å_of_the_wall": {"O": {"least_and_most_Bader_charge": [-1.35, -1.34]}, "Zr": {"ions_by_number_of_neighbours": {"7": 4}, "shortest_mean_longest_bond_Å": [2.025, 2.152, 2.222], "least_and_most_Bader_charge": [2.69, 2.69]}}, "the_same_at_the_top_of_the_step": {"Zr": {"ions_by_number_of_neighbours": {"6": 2, "7": 4}, "shortest_mean_longest_bond_Å": [2.0, 2.142, 2.228], "least_and_most_Bader_charge": [2.67, 2.69]}, "O": {"least_and_most_Bader_charge": [-1.35, -1.33]}}}, "step": {"wall's_area_in_the_cell_Å2": 26.9, "images'_energies_meV": [0, 10, 64, 181, 272, 154, 158, 273, 136, 16, 0], "share_of_the_step's_dipole_by_formal_charges": [0.0, 0.02, 0.07, 0.15, 0.28, 0.43, 0.58, 0.72, 0.88, 0.97, 1.0], "furthest_move": "O, by 1.18 Å", "order": "The cell's 2 moving rows go partly out of step.", "field_that_would_tilt_every_image_below_the_start_to_first_order_MV_per_cm": 11.0}}, "in_r²SCAN": {"lattice_Å": {"a": 5.286, "b": 4.996, "c": 5.123}, "tensile_stress_GPa": {"a": -1.6, "b": -5.1, "c": 0.0}, "change_of_polarisation_as_the_wall_passes_by_Berry_phases_µC_per_cm2": 133.5}, "in_PBEsol": {"lattice_Å": {"a": 5.256, "b": 4.974, "c": 5.097}, "tensile_stress_GPa": {"a": -1.7, "b": -4.9, "c": 0.0}, "change_of_polarisation_as_the_wall_passes_by_Berry_phases_µC_per_cm2": 130.5}, "band_edges": {"about": "On the k-mesh, with the potentials lined up in the middles of the domains.", "r²SCAN+rVV10": {"gap_of_a_single_domain_eV": 4.375, "gap_of_the_cell_with_walls_eV": 4.339, "shifts_of_its_valence_and_conduction_edges_eV": [-0.01, -0.04]}, "HSE06": {"gap_of_a_single_domain_eV": 5.496, "gap_of_the_cell_with_walls_eV": 5.459, "shifts_of_its_valence_and_conduction_edges_eV": [-0.01, -0.05]}}, "structure_in_r²SCAN+rVV10": {"about": "The atoms within 5.5 Å of the plane where the domains were joined, in Å.", "cell": [[5.109, 0.0, 0.0], [0.0, 5.271, 0.0], [0.0, 0.0, 54.748]], "atoms": ["O 1.321 1.392 -4.756", "O 3.875 1.242 -4.756", "O 1.320 4.031 -5.183", "O 3.875 3.875 -5.183", "Zr 0.046 2.809 -3.819", "Zr 2.600 -0.175 -3.818", "O -0.612 1.972 -2.089", "O 1.942 0.663 -2.089", "O -0.600 4.605 -2.872", "O 1.955 3.301 -2.872", "Zr 0.025 0.179 -1.141", "Zr 2.579 2.456 -1.141", "O 1.295 1.381 0.231", "O 3.849 1.254 0.231", "O 1.265 3.890 -0.234", "O 3.820 4.016 -0.234", "Zr -0.020 2.815 1.138", "Zr 2.535 -0.180 1.138", "O 0.605 1.970 2.868", "O 3.159 0.666 2.868", "O 0.617 4.608 2.086", "O 3.172 3.299 2.086", "Zr -0.040 0.174 3.815", "Zr 2.514 2.461 3.815", "O 1.240 1.240 5.180", "O 3.794 1.395 5.179", "O 1.239 3.879 4.752", "O 3.794 4.028 4.752"]}, "notes_on_the_results": {"doubts": ["The band passes a form that lies at least 22 meV below both its ends (7% of its height), which the values leave out."]}, "run_times": ["r²SCAN+rVV10 relaxation of the unit cell in our DFT code, with starts or steps proposed by the learned potential PET-MAD, and its Berry phases, 2 runs (12 atoms): 42 to 51 s each on 8 vCPUs (AMD EPYC).", "r²SCAN+rVV10 relaxations and elastic bands of a clean wall in our DFT code, with starts or steps proposed by the learned potential PET-MAD and a rough term for long-range fields (132 atoms): 3,436 s on 16 vCPUs (Intel Xeon).", "r²SCAN+rVV10 single points in our DFT code, with a search for lower electronic states (132 atoms): 2,160 s on 16 vCPUs (Intel Xeon).", "LDA relaxation of the unit cell in our DFT code, with starts or steps proposed by the learned potential PET-MAD, and its Berry phases, 2 runs (12 atoms): 42 to 120 s each on 8 vCPUs (AMD EPYC, Intel Xeon).", "LDA single points in our DFT code, with a search for lower electronic states (132 atoms): 185 s on 16 vCPUs (AMD EPYC).", "HSE06 relaxation of the unit cell in our DFT code, with starts or steps proposed by the learned potential PET-MAD, 2 runs (12 atoms): 51 to 73 s each on 8 vCPUs (AMD EPYC).", "HSE06 single points in our DFT code, with a search for lower electronic states (132 atoms): 6,515 s on 32 vCPUs (Intel Xeon).", "r²SCAN relaxation of the unit cell in our DFT code, with starts or steps proposed by the learned potential PET-MAD, and its Berry phases, 2 runs (12 atoms): 49 to 427 s each on 8 vCPUs (AMD EPYC, Intel Xeon).", "r²SCAN relaxations and elastic bands of a clean wall in our DFT code, with starts or steps proposed by the learned potential PET-MAD and a rough term for long-range fields (132 atoms): 3,899 s on 16 vCPUs (AMD EPYC).", "r²SCAN single points in our DFT code, with a search for lower electronic states (132 atoms): 1,065 s on 16 vCPUs (Intel Xeon).", "PBEsol relaxation of the unit cell in our DFT code, with starts or steps proposed by the learned potential PET-MAD, and its Berry phases, 2 runs (12 atoms): 51 to 59 s each on 8 vCPUs (AMD EPYC).", "PBEsol relaxations and elastic bands of a clean wall in our DFT code, with starts or steps proposed by the learned potential PET-MAD and a rough term for long-range fields (132 atoms): 3,980 s on 16 vCPUs (Intel Xeon).", "PBEsol single points in our DFT code, with a search for lower electronic states (132 atoms): 187 s on 16 vCPUs (Intel Xeon)."]}